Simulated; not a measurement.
{"material": "Sb(0001) on Ti-ended Ti₂SC(0001) (211 MAX structure)", "family": "metal films on conducting carbides and nitrides", "design": {"metal": "Sb(0001)", "substrate": "Ti2SC(0001):Ti"}, "interface": "Sb(0001) on Ti-ended Ti₂SC(0001) (211 MAX structure)", "metal_structure": "α-arsenic", "model": "A clean film on a clean face, at 0 K. It is strained to a common cell with at least six of its atoms to a layer, and never to a smaller one or a multiple of that, even where the two lattices match, so it usually meets the face at many different sites. The work of adhesion is the work to part them, or twice the metal's surface energy if that is less. The contact angle follows from it by the Young–Dupré equation.", "method": "r²SCAN+rVV10 with PAW at 450 eV, in the DFT code. The learned potential PET-MAD searched for the face's reconstruction and the film's placing, and DFT relaxed the lowest that it found, with the ceramic's lower half held and the film's outer layers rigid. There is no dipole correction. Each material's crystal and surface energy, and an insulator's band edges, were calculated once beforehand, and aren't among this design's timed runs.", "check_against_measurements": {"summary": "The work of adhesion was compared with published wetting, mostly read at second hand (Samsonov 1980, Xiao 1996, Nicholas 1998, Frage 2002, and others). Nearly all is of liquid drops, whose works were divided by 0.78, the median ratio of the liquids' measured tensions to the calculated surface energies. Only six pairs on these crystals were scored, too few for a verdict. Changes between Ag, Cu, Co and Ni on TiN were 0.89 J/m² off, against 1.68 for predicting none. The one change of substrate was 2.7 J/m² off, against a single doubtful angle for Co on ZrN, so the least change is supported only for a change of metal. On TiN and TiC, Ag, Cu, Co and Sn came out 0.5 to 1.2 J/m² too high. Pairs that reacted in the laboratory or were disputed were left out, though some are allowed here, such as Co on TiC. The angle was not scored, and the height is unchecked. Those six are all on the rock salt structure. Two that were found later, Cu on Mo₂C and Ag on Ti₂SnC, were missed by 0.1 and 0.2 J/m². The second was calculated to wet fully, so its value is just twice silver's surface energy. The other structures are unchecked, as are films of Sb, Bi and compounds.", "properties": {"work of adhesion": {"bar": "missed, with an error in a change of 1.30 J/m² where at most 0.45 was allowed, on 4 independent changes where 8 were needed", "least_change_taken_as_resolved": "1.5 J/m²"}}}, "warnings": ["This face's ending names its highest atoms, or an ionic crystal's highest cation, which needn't make up its whole outer plane."], "caution": "Some of these results are doubtful; see the notes after them.", "work_of_adhesion_J_per_m2": 0.6, "work_to_part_J_per_m2": 2.08, "work_to_part_before_sides_relax_J_per_m2": 2.22, "work_to_part_by_PET_MAD_J_per_m2": 1.96, "given_back_as_sides_relax_J_per_m2": {"film": 0.12, "ceramic": 0.03}, "contact_angle_degrees": 0, "metal_surface_energy_J_per_m2": 0.3, "ceramic_surface_energy_mean_of_both_faces_J_per_m2": 2.76, "first_layer_above_highest_ceramic_atom_angstrom": 2.34, "first_layer_to_nearest_ceramic_atom": {"Sb–S": {"least_angstrom": 6.39, "mean_angstrom": 6.41, "film_atoms": 7, "film_atoms_near_the_least": 7, "near_means_within_angstrom": 0.35}, "Sb–Ti": {"least_angstrom": 2.67, "mean_angstrom": 2.76, "film_atoms": 7, "film_atoms_near_the_least": 7, "near_means_within_angstrom": 0.35}, "Sb–C": {"least_angstrom": 3.44, "mean_angstrom": 3.66, "film_atoms": 7, "film_atoms_near_the_least": 5, "near_means_within_angstrom": 0.35}}, "in_the_top_angstrom_of_a_cell_of_the_bare_face": "1 Ti", "area_angstrom2": 106.1, "film_principal_strains": [-0.0333, -0.0333], "angle_as_laid_between_film_shortest_in_plane_bond_and_face_shortest_repeat_degrees": 10.9, "k_mesh": [3, 3, 1], "crystals": ["Ti₂SC is indexed in P63/mmc, with a = 3.195 Å, c = 11.201 Å, as DFT relaxed it. It started from the Crystallography Open Database's entry 9008971, which PET-MAD relaxed first.", "Sb is indexed in R-3m, with a = 4.328 Å, c = 11.344 Å, as DFT relaxed it. It started from the Crystallography Open Database's entry 9009655, which PET-MAD relaxed first."], "structure_relaxed_by_PET_MAD": {"cell_angstrom": [[0.0, -11.069, 0.0], [9.586, -5.535, 0.0], [0.0, 0.0, 32.148]], "elements": ["S", "S", "S", "S", "S", "S", "S", "S", "S", "S", "S", "S", "Ti", "Ti", "Ti", "Ti", "Ti", "Ti", "Ti", "Ti", "Ti", "Ti", "Ti", "Ti", "C", "C", "C", "C", "C", "C", "C", "C", "C", "C", "C", "C", "Ti", "Ti", "Ti", "Ti", "Ti", "Ti", "Ti", "Ti", "Ti", "Ti", "Ti", "Ti", "S", "S", "S", "S", "S", "S", "S", "S", "S", "S", "S", "S", "Ti", "Ti", "Ti", "Ti", "Ti", "Ti", "Ti", "Ti", "Ti", "Ti", "Ti", "Ti", "C", "C", "C", "C", "C", "C", "C", "C", "C", "C", "C", "C", "Ti", "Ti", "Ti", "Ti", "Ti", "Ti", "Ti", "Ti", "Ti", "Ti", "Ti", "Ti", "Sb", "Sb", "Sb", "Sb", "Sb", "Sb", "Sb", "Sb", "Sb", "Sb", "Sb", "Sb", "Sb", "Sb", "Sb", "Sb", "Sb", "Sb", "Sb", "Sb", "Sb", "Sb", "Sb", "Sb", "Sb", "Sb", "Sb", "Sb", "Sb", "Sb", "Sb", "Sb", "Sb", "Sb", "Sb", "Sb", "Sb", "Sb", "Sb", "Sb", "Sb", "Sb"], "positions_angstrom": [[6.39, -12.914, 5.5], [4.793, -10.147, 5.5], [1.597, -10.147, 5.5], [6.39, -7.38, 5.5], [3.195, -7.38, 5.5], [9.586, -12.914, 5.5], [4.793, -4.612, 5.5], [1.597, -4.612, 5.5], [7.988, -10.147, 5.5], [3.195, -1.845, 5.5], [9.586, -7.38, 5.5], [7.988, -4.612, 5.5], [4.792, -11.992, 7.004], [3.194, -9.224, 7.004], [9.585, -14.759, 7.004], [4.792, -6.457, 7.004], [1.597, -6.457, 7.004], [7.988, -11.992, 7.004], [3.194, -3.69, 7.004], [9.585, -9.224, 7.004], [6.39, -9.224, 7.004], [1.597, -0.922, 7.004], [7.988, -6.457, 7.004], [6.39, -3.69, 7.004], [7.988, -13.836, 8.258], [6.391, -11.069, 8.258], [3.195, -11.069, 8.258], [7.988, -8.302, 8.258], [4.793, -8.302, 8.258], [1.597, -8.302, 8.258], [6.391, -5.534, 8.258], [3.195, -5.534, 8.258], [9.586, -11.069, 8.258], [4.793, -2.767, 8.258], [1.597, -2.767, 8.258], [9.586, -5.534, 8.258], [6.391, -12.914, 9.351], [4.793, -10.147, 9.351], [1.598, -10.147, 9.351], [6.391, -7.38, 9.351], [3.196, -7.38, 9.351], [0.0, -7.38, 9.351], [4.793, -4.612, 9.351], [1.598, -4.612, 9.351], [7.989, -10.147, 9.351], [3.196, -1.845, 9.351], [0.0, -1.845, 9.351], [7.989, -4.612, 9.351], [4.796, -11.995, 11.055], [3.188, -9.23, 11.055], [-0.008, -9.234, 11.064], [4.799, -6.458, 11.056], [1.593, -6.467, 11.049], [7.986, -12.0, 11.057], [3.201, -3.689, 11.049], [-0.008, -3.684, 11.051], [6.389, -9.221, 11.055], [1.59, -0.918, 11.059], [7.986, -6.45, 11.064], [6.4, -3.694, 11.062], [6.396, -12.932, 12.758], [4.79, -10.146, 12.742], [1.575, -10.144, 12.765], [6.408, -7.369, 12.761], [3.201, -7.39, 12.736], [-0.019, -7.408, 12.748], [4.82, -4.614, 12.743], [1.594, -4.613, 12.71], [7.972, -10.151, 12.741], [3.192, -1.829, 12.74], [-0.016, -1.82, 12.752], [7.991, -4.617, 12.787], [7.986, -13.843, 13.942], [6.384, -11.077, 13.867], [3.187, -11.062, 13.874], [7.972, -8.302, 13.904], [4.803, -8.304, 13.866], [1.6, -8.318, 13.905], [6.397, -5.535, 13.94], [3.202, -5.534, 13.862], [-0.009, -5.546, 13.859], [4.8, -2.754, 13.893], [1.588, -2.762, 13.867], [-0.007, 0.003, 13.952], [4.795, -11.973, 14.959], [3.21, -9.237, 14.959], [9.586, -14.749, 15.028], [4.779, -6.462, 14.945], [1.589, -6.459, 14.876], [7.994, -11.983, 14.962], [3.198, -3.691, 14.875], [9.579, -9.228, 14.887], [6.368, -9.236, 14.969], [1.594, -0.937, 14.966], [7.994, -6.466, 15.03], [6.378, -3.692, 15.006], [2.476, -10.709, 17.344], [3.94, -3.854, 17.453], [5.269, -7.804, 17.354], [7.916, -15.595, 17.333], [6.448, -11.644, 17.346], [9.403, -8.244, 17.391], [0.867, -6.892, 17.427], [4.73, -10.053, 19.14], [6.133, -14.009, 19.065], [7.482, -6.863, 19.031], [0.59, -9.258, 19.035], [8.755, -10.743, 19.025], [2.104, -2.086, 19.036], [3.349, -6.199, 19.032], [0.16, -0.559, 21.356], [1.53, -4.512, 21.356], [2.899, -8.465, 21.356], [5.638, -5.303, 21.356], [4.269, -12.419, 21.356], [7.008, -9.256, 21.356], [8.377, -13.209, 21.356], [2.443, -10.837, 22.867], [3.812, -3.721, 22.867], [5.182, -7.675, 22.867], [7.921, -15.581, 22.867], [6.551, -11.628, 22.867], [9.29, -8.465, 22.867], [1.073, -6.884, 22.867], [4.725, -10.047, 25.138], [6.095, -14.0, 25.138], [7.464, -6.884, 25.138], [0.617, -9.256, 25.138], [8.834, -10.837, 25.138], [1.986, -2.14, 25.138], [3.356, -6.093, 25.138], [0.16, -0.559, 26.648], [1.53, -4.512, 26.648], [2.899, -8.465, 26.648], [5.638, -5.303, 26.648], [4.269, -12.419, 26.648], [7.008, -9.256, 26.648], [8.377, -13.209, 26.648]]}, "structure_relaxed_by_DFT": {"cell_angstrom": [[0.0, -11.069, 0.0], [9.586, -5.535, 0.0], [0.0, 0.0, 32.148]], "elements": ["S", "S", "S", "S", "S", "S", "S", "S", "S", "S", "S", "S", "Ti", "Ti", "Ti", "Ti", "Ti", "Ti", "Ti", "Ti", "Ti", "Ti", "Ti", "Ti", "C", "C", "C", "C", "C", "C", "C", "C", "C", "C", "C", "C", "Ti", "Ti", "Ti", "Ti", "Ti", "Ti", "Ti", "Ti", "Ti", "Ti", "Ti", "Ti", "S", "S", "S", "S", "S", "S", "S", "S", "S", "S", "S", "S", "Ti", "Ti", "Ti", "Ti", "Ti", "Ti", "Ti", "Ti", "Ti", "Ti", "Ti", "Ti", "C", "C", "C", "C", "C", "C", "C", "C", "C", "C", "C", "C", "Ti", "Ti", "Ti", "Ti", "Ti", "Ti", "Ti", "Ti", "Ti", "Ti", "Ti", "Ti", "Sb", "Sb", "Sb", "Sb", "Sb", "Sb", "Sb", "Sb", "Sb", "Sb", "Sb", "Sb", "Sb", "Sb", "Sb", "Sb", "Sb", "Sb", "Sb", "Sb", "Sb", "Sb", "Sb", "Sb", "Sb", "Sb", "Sb", "Sb", "Sb", "Sb", "Sb", "Sb", "Sb", "Sb", "Sb", "Sb", "Sb", "Sb", "Sb", "Sb", "Sb", "Sb"], "positions_angstrom": [[6.39, -12.914, 5.5], [4.793, -10.147, 5.5], [1.597, -10.147, 5.5], [6.39, -7.38, 5.5], [3.195, -7.38, 5.5], [9.586, -12.914, 5.5], [4.793, -4.612, 5.5], [1.597, -4.612, 5.5], [7.988, -10.147, 5.5], [3.195, -1.845, 5.5], [9.586, -7.38, 5.5], [7.988, -4.612, 5.5], [4.792, -11.992, 7.004], [3.194, -9.224, 7.004], [9.585, -14.759, 7.004], [4.792, -6.457, 7.004], [1.597, -6.457, 7.004], [7.988, -11.992, 7.004], [3.194, -3.69, 7.004], [9.585, -9.224, 7.004], [6.39, -9.224, 7.004], [1.597, -0.922, 7.004], [7.988, -6.457, 7.004], [6.39, -3.69, 7.004], [7.988, -13.836, 8.258], [6.391, -11.069, 8.258], [3.195, -11.069, 8.258], [7.988, -8.302, 8.258], [4.793, -8.302, 8.258], [1.597, -8.302, 8.258], [6.391, -5.534, 8.258], [3.195, -5.534, 8.258], [9.586, -11.069, 8.258], [4.793, -2.767, 8.258], [1.597, -2.767, 8.258], [9.586, -5.534, 8.258], [6.391, -12.914, 9.351], [4.793, -10.147, 9.351], [1.598, -10.147, 9.351], [6.391, -7.38, 9.351], [3.196, -7.38, 9.351], [0.0, -7.38, 9.351], [4.793, -4.612, 9.351], [1.598, -4.612, 9.351], [7.989, -10.147, 9.351], [3.196, -1.845, 9.351], [0.0, -1.845, 9.351], [7.989, -4.612, 9.351], [4.796, -11.993, 11.05], [3.19, -9.228, 11.051], [-0.004, -9.232, 11.058], [4.798, -6.453, 11.051], [1.595, -6.465, 11.047], [7.989, -11.997, 11.052], [3.202, -3.687, 11.046], [-0.007, -3.683, 11.048], [6.39, -9.219, 11.05], [1.59, -0.919, 11.053], [7.986, -6.448, 11.058], [6.401, -3.689, 11.057], [6.396, -12.926, 12.749], [4.792, -10.146, 12.733], [1.581, -10.144, 12.755], [6.404, -7.366, 12.75], [3.204, -7.381, 12.72], [-0.008, -7.406, 12.734], [4.818, -4.604, 12.727], [1.593, -4.612, 12.7], [7.983, -10.152, 12.726], [3.186, -1.833, 12.722], [-0.018, -1.826, 12.738], [7.992, -4.612, 12.776], [7.99, -13.842, 13.92], [6.385, -11.08, 13.858], [3.185, -11.057, 13.862], [7.972, -8.306, 13.891], [4.811, -8.299, 13.856], [1.611, -8.313, 13.892], [6.398, -5.527, 13.918], [3.203, -5.528, 13.851], [-0.003, -5.548, 13.852], [4.793, -2.747, 13.88], [1.585, -2.763, 13.858], [-0.007, 0.003, 13.929], [4.77, -11.971, 14.93], [3.228, -9.213, 14.93], [9.599, -14.746, 14.989], [4.782, -6.447, 14.905], [1.609, -6.449, 14.853], [8.001, -11.986, 14.923], [3.185, -3.68, 14.849], [9.583, -9.244, 14.861], [6.381, -9.249, 14.94], [1.597, -0.938, 14.927], [7.99, -6.469, 14.99], [6.37, -3.679, 14.968], [2.51, -10.795, 17.283], [3.873, -3.809, 17.429], [5.172, -7.779, 17.288], [7.922, -15.597, 17.252], [6.5, -11.55, 17.265], [9.367, -8.342, 17.381], [0.945, -6.866, 17.409], [4.726, -10.044, 19.074], [6.118, -13.971, 18.963], [7.45, -6.884, 18.948], [0.617, -9.27, 18.948], [8.816, -10.79, 19.092], [2.034, -2.14, 19.092], [3.336, -6.123, 19.108], [0.161, -0.55, 21.319], [1.53, -4.503, 21.319], [2.9, -8.456, 21.319], [5.639, -5.294, 21.319], [4.269, -12.41, 21.319], [7.008, -9.247, 21.319], [8.378, -13.2, 21.319], [2.443, -10.828, 22.829], [3.813, -3.712, 22.829], [5.182, -7.666, 22.829], [7.921, -15.572, 22.829], [6.552, -11.619, 22.829], [9.291, -8.456, 22.829], [1.074, -6.875, 22.829], [4.726, -10.038, 25.1], [6.095, -13.991, 25.1], [7.465, -6.875, 25.1], [0.617, -9.247, 25.1], [8.834, -10.828, 25.1], [1.987, -2.131, 25.1], [3.356, -6.084, 25.1], [0.161, -0.55, 26.611], [1.53, -4.503, 26.611], [2.9, -8.456, 26.611], [5.639, -5.294, 26.611], [4.269, -12.41, 26.611], [7.008, -9.247, 26.611], [8.378, -13.2, 26.611]]}, "work_of_adhesion_is_capped": "The calculated work to part is larger than the metal's own work of cohesion, so the work of adhesion is the latter. The work to part is the interface's, and a margin of under about 0.1 J/m² doesn't settle which would break first.", "notes_on_the_results": {"known_limit": "The work to part is the strained film's, while the metal's surface energy is the unstrained one. The contact angle, the cap on the work of adhesion and any interface energy therefore mix the two, and may be biased where the strain changes the film's area by over 5%, as it does in this cell. The size of that bias wasn't calculated. "}, "run_times": ["search of a film's placings with PET-MAD (138 atoms): 44 s on 16 vCPUs (AMD EPYC).", "r²SCAN+rVV10 relaxation of a slab, 5 runs (42 to 138 atoms): 24 to 354 s each on 16 vCPUs (AMD EPYC, Intel Xeon)."]}